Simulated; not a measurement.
{"formula": "Cu2ZnGaS4", "space_group": "I-42m", "property": "relaxed structure and formation energy", "method": {"name": "r²SCAN", "program": "dft", "known_error": "On compounds other than oxides and halides in our tests, it missed measured formation enthalpies by 0.06 eV per atom and volumes by 1.6% on average. Its competing phases and elements may have used any of our builds. Put on one zero, their energies agreed within 0.13 meV per atom in nine of ten, but about one magnetic run in fifty ended in another state."}, "notes": ["A learned potential took the relaxation's first steps, and DFT finished it. No distortion of lower symmetry was looked for, except any that an order of spins or orbitals brings, so the crystal may be unstable against one.", "The hull is built from a list of measured and predicted phases of these elements, in the same method. Most of those were relaxed by a learned potential and then loosely by DFT, which in a few left the potential's cell as it was.", "In our tests the cohesive energies of 22 transition metals missed by 0.4 eV per atom on average, and a compound carries its elements' errors in proportion.", "The states at the Fermi level are averaged over about 0.1 eV.", "The formation energy is relative to fcc Cu, hcp Zn, α-Ga and orthorhombic S₈.", "Our list of phases has no other structure of this formula, so none was compared."], "structure": {"cell": {"a": 5.257, "c": 10.722}, "sites": [["Cu", "4d", 0, 0.5, 0.25], ["Zn", "2a", 0, 0, 0], ["Ga", "2b", 0, 0, 0.5], ["S", "8i", 0.2469, 0.2469, 0.3724]], "relaxed_in": "r²SCAN", "before_relaxation": {"source": "a calculated one from the Alexandria database", "space_group": "I-42m", "cell": {"a": 5.31, "c": 10.824}, "sites": [["Cu", "4d", 0, 0.5, 0.25], ["Zn", "2a", 0, 0, 0], ["Ga", "2b", 0, 0, 0.5], ["S", "8i", 0.2469, 0.2469, 0.3719]]}}, "values": {"formation_energy_eV_per_atom": -0.667, "energy_above_hull_meV_per_atom": 17, "cohesive_energy_eV_per_atom": 3.66, "band_gap_eV": 0.0, "states_at_fermi_level_per_eV_per_atom": 0.64, "unenhanced_sommerfeld_coefficient_mJ_per_K2_per_mol_of_atoms": 1.5, "density_g_per_cm3": 4.38, "volume_Å3_per_atom": 18.52, "magnetic_order": "none", "dimensions_of_bonding": 3, "is_polar": false, "nearest_neighbours_Å": {"Cu–S": 2.28, "Ga–S": 2.29, "Zn–S": 2.33}, "neighbours": {"Cu": "4 S at 2.28 Å [CuS₄ tetrahedron]", "Zn": "4 S at 2.33 Å [ZnS₄ tetrahedron]", "Ga": "4 S at 2.29 Å [GaS₄ tetrahedron]", "S": "2 Cu at 2.28 Å, 1 Ga at 2.29 Å and 1 Zn at 2.33 Å"}, "shortest_distances_of_other_pairs_Å": {"Cu–Cu": 3.72, "Zn–Ga": 3.72, "Cu–Zn": 3.75, "Cu–Ga": 3.75}, "lowest_mixture_of_other_formulas": [{"formula": "Cu2GaS3", "space_group": "Cc", "share_of_atoms": 0.75, "formation_energy_eV_per_atom": -0.585, "structure_is_from": "Alexandria"}, {"formula": "ZnS", "space_group": "F-43m", "share_of_atoms": 0.25, "formation_energy_eV_per_atom": -0.982, "structure_is_from": "the Materials Project"}], "energy_above_that_mixture_meV_per_atom": 17}, "notes_on_the_results": {"notes": ["Through its 4 S, Cu shares corners with 4 Cu (Cu–S–Cu 110°), 4 Zn and 4 Ga. Through its 4 S, Zn shares corners with 8 Cu and 4 Ga. Through its 4 S, Ga shares corners with 8 Cu and 4 Zn.", "No lower state came from starting with parallel or opposed spins. The first, coarse run had moments, which died in the relaxation."]}, "run_times": {"relaxation_and_ground_state": ["The learned potential PET-MAD, first guess at the structure, which DFT may not use (8 atoms): 14 s on 4 vCPUs (AMD EPYC).", "r²SCAN single point, 10 runs: from 7 s (8 atoms, 256 k-points, light settings) to 26 s (16 atoms, 128 k-points, spin-polarised, light settings) on 4 vCPUs (AMD EPYC), summing to 2.2 min.", "r²SCAN single point, 2 runs (16 atoms, 128 k-points, spin-polarised, light settings): 12 to 14 s each on 16 vCPUs (AMD EPYC).", "r²SCAN relaxation, 2 runs (8 atoms, 245 k-points, spin-polarised, 5 steps): 11 to 13 s each on 16 vCPUs (AMD EPYC).", "r²SCAN single point with band energies (8 atoms, 288 k-points, bands at 153 k-points): 17 s on 4 vCPUs (AMD EPYC).", "Together these used 24 vCPU-minutes."]}}